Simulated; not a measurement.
{"material": "Sc(0001) on Hf-ended HfB₂(0001) (aluminium diboride structure)", "family": "metal films on borides", "design": {"metal": "Sc(0001)", "substrate": "HfB2(0001):Hf"}, "interface": "Sc(0001) on Hf-ended HfB₂(0001) (aluminium diboride structure)", "metal_structure": "hcp", "model": "A clean film on a clean face, at 0 K. It is strained to a common cell with at least six of its atoms to a layer, and never to a smaller one or a multiple of that, even where the two lattices match, so it usually meets the face at many different sites. The work of adhesion is the work to part them, or twice the metal's surface energy if that is less. The contact angle follows from it by the Young–Dupré equation.", "method": "r²SCAN+rVV10 with PAW at 450 eV, in the DFT code. The learned potential PET-MAD searched for the face's reconstruction and the film's placing, and DFT relaxed the lowest that it found, with the ceramic's lower half held and the film's outer layers rigid. There is no dipole correction. Each material's crystal and surface energy, and an insulator's band edges, were calculated once beforehand, and aren't among this design's timed runs.", "check_against_measurements": {"summary": "The work of adhesion was compared with published wetting, mostly read at second hand (Samsonov 1973, Passerone 2006 and 2007, and others). Nearly all is of liquid drops, whose works were divided by 0.78, the median ratio of the liquids' measured tensions to the calculated surface energies. On 18 pairs, changes were 1.21 J/m² off, against 1.36 for predicting none. All 18 were calculated to wet fully, though 13 were measured at over 90°, perhaps on oxidised faces. Each value is then twice the metal's surface energy, whatever the substrate. With one disputed pair, Cu on TiB₂, the method is no better than predicting no change. The height is unchecked. Those pairs are all on TiB₂, ZrB₂ and HfB₂, so the other borides are unchecked, as are films of Sb, Bi and compounds.", "properties": {"work of adhesion": {"bar": "missed, with an error in a change of 1.21 J/m² where at most 0.45 was allowed, and 55% of signs right where 80% were needed", "least_change_taken_as_resolved": "1.3 J/m²"}}}, "known_limit": "The work to part is the strained film's, while the metal's surface energy is the unstrained one. The contact angle, the cap on the work of adhesion and any interface energy therefore mix the two, and may be biased where the strain changes the film's area by over 5%, as it does in this cell. The size of that bias wasn't calculated.", "work_of_adhesion_J_per_m2": 3.0, "work_to_part_J_per_m2": 3.62, "work_to_part_before_sides_relax_J_per_m2": 3.68, "work_to_part_by_PET_MAD_J_per_m2": 3.69, "given_back_as_sides_relax_J_per_m2": {"film": 0.05, "ceramic": 0.01}, "contact_angle_degrees": 0, "metal_surface_energy_J_per_m2": 1.5, "ceramic_surface_energy_mean_of_both_faces_J_per_m2": 4.41, "first_layer_above_highest_ceramic_atom_angstrom": 2.76, "first_layer_to_nearest_ceramic_atom": {"Sc–Hf": {"least_angstrom": 2.93, "mean_angstrom": 3.04, "film_atoms": 7, "film_atoms_near_the_least": 7, "near_means_within_angstrom": 0.35}, "Sc–B": {"least_angstrom": 4.45, "mean_angstrom": 4.54, "film_atoms": 7, "film_atoms_near_the_least": 6, "near_means_within_angstrom": 0.35}}, "in_the_top_angstrom_of_a_cell_of_the_bare_face": "1 Hf", "area_angstrom2": 59.5, "film_principal_strains": [-0.0562, -0.0562], "angle_as_laid_between_film_shortest_in_plane_bond_and_face_shortest_repeat_degrees": 21.8, "k_mesh": [4, 4, 1], "structure_relaxed_by_PET_MAD": {"cell_angstrom": [[-7.831, 2.713, 0.0], [-6.265, -5.425, 0.0], [0.0, 0.0, 30.395]], "elements": ["Hf", "Hf", "Hf", "Hf", "Hf", "Hf", "Hf", "B", "B", "B", "B", "B", "B", "B", "B", "B", "B", "B", "B", "B", "B", "Hf", "Hf", "Hf", "Hf", "Hf", "Hf", "Hf", "B", "B", "B", "B", "B", "B", "B", "B", "B", "B", "B", "B", "B", "B", "Hf", "Hf", "Hf", "Hf", "Hf", "Hf", "Hf", "B", "B", "B", "B", "B", "B", "B", "B", "B", "B", "B", "B", "B", "B", "Sc", "Sc", "Sc", "Sc", "Sc", "Sc", "Sc", "Sc", "Sc", "Sc", "Sc", "Sc", "Sc", "Sc", "Sc", "Sc", "Sc", "Sc", "Sc", "Sc", "Sc", "Sc", "Sc", "Sc", "Sc", "Sc", "Sc", "Sc"], "positions_angstrom": [[-10.966, -2.732, 14.094], [-9.396, -0.021, 14.076], [-7.844, -2.666, 14.089], [-6.231, 0.036, 14.073], [-4.706, -2.72, 14.064], [-3.087, -0.008, 14.077], [-7.853, 2.72, 14.088], [-4.689, 0.905, 12.356], [-9.399, -1.805, 12.355], [-7.827, -4.511, 12.357], [-6.261, -1.799, 12.358], [-12.532, -1.807, 12.359], [-3.131, -1.81, 12.356], [-7.829, 0.908, 12.356], [-9.394, -3.614, 12.357], [-7.824, -0.897, 12.357], [-6.268, -3.609, 12.359], [-4.69, -0.903, 12.356], [-10.966, -0.907, 12.357], [-1.565, -0.906, 12.355], [-6.264, 1.816, 12.357], [-10.963, -2.711, 10.62], [-9.396, 0.001, 10.62], [-7.831, -2.708, 10.621], [-6.263, 0.004, 10.622], [-4.699, -2.71, 10.626], [-3.13, 0.003, 10.621], [-0.001, 0.003, 10.621], [-4.698, 0.904, 8.891], [-9.397, -1.808, 8.891], [-7.831, -4.521, 8.891], [-6.265, -1.808, 8.891], [-12.529, -1.808, 8.891], [-3.132, -1.808, 8.891], [-7.831, 0.904, 8.891], [-9.397, -3.617, 8.891], [-7.831, -0.904, 8.891], [-6.265, -3.617, 8.891], [-4.698, -0.904, 8.891], [-10.963, -0.904, 8.891], [-1.566, -0.904, 8.891], [-6.265, 1.808, 8.891], [-10.963, -2.713, 7.114], [-9.397, -0.0, 7.114], [-7.831, -2.713, 7.114], [-6.265, -0.0, 7.114], [-4.698, -2.713, 7.114], [-3.132, -0.0, 7.114], [0.0, 0.0, 7.114], [-4.698, 0.905, 5.5], [-9.396, -1.808, 5.5], [-7.83, -4.521, 5.5], [-6.264, -1.808, 5.5], [-12.529, -1.808, 5.5], [-3.132, -1.808, 5.5], [-7.83, 0.905, 5.5], [-9.398, -3.617, 5.5], [-7.832, -0.905, 5.5], [-6.265, -3.617, 5.5], [-4.699, -0.905, 5.5], [-10.964, -0.905, 5.5], [-1.567, -0.905, 5.5], [-6.265, 1.808, 5.5], [-9.816, -1.784, 16.811], [-7.038, -0.747, 16.876], [-4.181, 0.57, 16.838], [-7.37, -3.86, 16.84], [-4.44, -2.532, 17.004], [-9.41, 1.365, 16.813], [-12.728, -2.968, 16.836], [-10.977, -3.197, 19.588], [-8.065, -2.077, 19.589], [-5.176, -0.88, 19.575], [-2.273, 0.267, 19.571], [-5.604, -3.994, 19.569], [-10.505, -0.11, 19.581], [-7.621, 1.049, 19.562], [-9.855, -1.796, 22.302], [-6.947, -0.634, 22.302], [-4.038, 0.529, 22.302], [-7.394, -3.734, 22.302], [-4.486, -2.571, 22.302], [-9.408, 1.304, 22.302], [-12.764, -2.959, 22.302], [-10.974, -3.217, 24.894], [-8.065, -2.055, 24.894], [-5.157, -0.892, 24.894], [-2.248, 0.27, 24.894], [-5.604, -3.992, 24.894], [-10.526, -0.117, 24.894], [-7.618, 1.046, 24.894]]}, "structure_relaxed_by_DFT": {"cell_angstrom": [[-7.831, 2.713, 0.0], [-6.265, -5.425, 0.0], [0.0, 0.0, 30.395]], "elements": ["Hf", "Hf", "Hf", "Hf", "Hf", "Hf", "Hf", "B", "B", "B", "B", "B", "B", "B", "B", "B", "B", "B", "B", "B", "B", "Hf", "Hf", "Hf", "Hf", "Hf", "Hf", "Hf", "B", "B", "B", "B", "B", "B", "B", "B", "B", "B", "B", "B", "B", "B", "Hf", "Hf", "Hf", "Hf", "Hf", "Hf", "Hf", "B", "B", "B", "B", "B", "B", "B", "B", "B", "B", "B", "B", "B", "B", "Sc", "Sc", "Sc", "Sc", "Sc", "Sc", "Sc", "Sc", "Sc", "Sc", "Sc", "Sc", "Sc", "Sc", "Sc", "Sc", "Sc", "Sc", "Sc", "Sc", "Sc", "Sc", "Sc", "Sc", "Sc", "Sc", "Sc", "Sc"], "positions_angstrom": [[-10.967, -2.724, 14.069], [-9.39, -0.016, 14.073], [-7.839, -2.693, 14.06], [-6.245, 0.018, 14.058], [-4.705, -2.722, 14.024], [-3.11, -0.006, 14.062], [-7.847, 2.714, 14.073], [-4.694, 0.902, 12.373], [-9.397, -1.809, 12.371], [-7.831, -4.52, 12.373], [-6.264, -1.805, 12.375], [-12.532, -1.811, 12.375], [-3.128, -1.812, 12.377], [-7.83, 0.904, 12.38], [-9.395, -3.618, 12.378], [-7.827, -0.902, 12.375], [-6.267, -3.616, 12.373], [-4.693, -0.904, 12.376], [-10.961, -0.908, 12.376], [-1.564, -0.908, 12.371], [-6.264, 1.808, 12.373], [-10.964, -2.713, 10.64], [-9.396, -0.001, 10.642], [-7.83, -2.712, 10.642], [-6.262, 0.0, 10.644], [-4.698, -2.713, 10.647], [-3.13, -0.001, 10.643], [0.001, 0.0, 10.642], [-4.698, 0.904, 8.891], [-9.397, -1.808, 8.891], [-7.831, -4.521, 8.891], [-6.265, -1.808, 8.891], [-12.529, -1.808, 8.891], [-3.132, -1.808, 8.891], [-7.831, 0.904, 8.891], [-9.397, -3.617, 8.891], [-7.831, -0.904, 8.891], [-6.265, -3.617, 8.891], [-4.698, -0.904, 8.891], [-10.963, -0.904, 8.891], [-1.566, -0.904, 8.891], [-6.265, 1.808, 8.891], [-10.963, -2.713, 7.114], [-9.397, 0.0, 7.114], [-7.831, -2.713, 7.114], [-6.265, 0.0, 7.114], [-4.698, -2.713, 7.114], [-3.132, 0.0, 7.114], [0.0, 0.0, 7.114], [-4.698, 0.905, 5.5], [-9.396, -1.808, 5.5], [-7.83, -4.521, 5.5], [-6.264, -1.808, 5.5], [-12.529, -1.808, 5.5], [-3.132, -1.808, 5.5], [-7.83, 0.905, 5.5], [-9.398, -3.617, 5.5], [-7.832, -0.905, 5.5], [-6.265, -3.617, 5.5], [-4.699, -0.905, 5.5], [-10.964, -0.905, 5.5], [-1.567, -0.905, 5.5], [-6.265, 1.808, 5.5], [-9.819, -1.794, 16.811], [-7.098, -0.721, 16.843], [-4.194, 0.589, 16.832], [-7.389, -3.852, 16.827], [-4.45, -2.528, 16.935], [-9.419, 1.401, 16.8], [-12.734, -2.988, 16.811], [-10.986, -3.186, 19.535], [-8.066, -2.103, 19.527], [-5.196, -0.89, 19.514], [-2.304, 0.255, 19.508], [-5.605, -4.0, 19.514], [-10.505, -0.108, 19.516], [-7.626, 1.046, 19.528], [-9.86, -1.8, 22.207], [-6.952, -0.638, 22.207], [-4.043, 0.525, 22.207], [-7.399, -3.738, 22.207], [-4.491, -2.575, 22.207], [-9.413, 1.3, 22.207], [-12.769, -2.963, 22.207], [-10.979, -3.221, 24.799], [-8.07, -2.058, 24.799], [-5.162, -0.896, 24.799], [-2.253, 0.267, 24.799], [-5.609, -3.996, 24.799], [-10.532, -0.121, 24.799], [-7.623, 1.042, 24.799]]}, "work_of_adhesion_is_capped": "The calculated work to part is larger than the metal's own work of cohesion, so the work of adhesion is the latter. The work to part is the interface's, and a margin of under about 0.1 J/m² doesn't settle which would break first.", "run_times": ["search of a film's placings with PET-MAD (91 atoms): 49 s on 16 vCPUs (AMD EPYC).", "r²SCAN+rVV10 relaxation of a slab, 5 runs (28 to 91 atoms): 27 to 299 s each on 16 vCPUs (AMD EPYC)."]}